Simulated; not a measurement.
{"formula": "Ga2SbAs", "space_group": "I-42d", "property": "point defect", "of": {"defect": "As vacancy"}, "method": {"name": "r²SCAN+rVV10 supercell at one k-point, searched from several starting structures in PBEsol, corrected for its size, and set against HSE06's band edges", "program": "VASP 6.6.1, with our DFT code for the band edges and the permittivity, and pydefect 0.10.1 for the correction", "known_error": "Seven anion vacancies' levels were 0.6 eV from measured ones on average; formation energies were 0.5 eV off for Schottky and Frenkel pairs, nearly all in halides, and a like calculation of neutral oxygen vacancies was 0.8 eV off."}, "notes": ["Charges from +3 to −3 were calculated, in a supercell of 48 atoms whose images lie 11.0 Å apart. There, at one mean-value k-point, away from Γ, VASP relaxed 18 defect structures with PBEsol, and then, with r²SCAN+rVV10, the best at each charge that the defect held. A relaxation stops, often at its first step in the second functional, once it is predicted to gain under 4 meV more in the first or 8 meV in the second, and that gain is counted. One that runs out of steps may have up to 50 meV left. The size correction (after Kumagai and Oba) uses a static permittivity of 15.0 to 15.2 by axis.", "The remaining notes are on the crystal's structure and ground state.", "Without spin–orbit coupling, a narrow gap in r²SCAN+rVV10 of a compound of Sb, Te, Hg or Tl can be too wide as well as too narrow.", "With spin–orbit coupling a gap in r²SCAN+rVV10 is usually too narrow, so it needn't be nearer the real one than the gap without."], "values": {"host_band_gap_eV": 1.07, "stable_charges": [1, -1], "transition_levels": [{"charges": "+1/-1", "above_valence_band_eV": 0.26, "below_conduction_band_eV": 0.81}], "formation_energy_with_fermi_level_at_valence_band_top_eV": {"+1": 2.06, "0": 2.54, "-1": 2.58, "-2": 3.67, "-3": 4.75}, "formation_energy_with_fermi_level_in_mid_gap_eV": 2.05, "growth_for_these_energies": {"favours_the_defect": "most", "chemical_potentials_from_elements_at_0_K_eV": {"As": -0.88}, "in_equilibrium_with": ["the phases into which the crystal would decompose, in its place", "elemental Ga", "solid GaSb from the Materials Project"]}, "opposite_growth": {"chemical_potentials_from_elements_at_0_K_eV": {"As": -0.47}, "in_equilibrium_with": ["the phases into which the crystal would decompose, in its place", "elemental Sb", "solid GaAs from the Materials Project"], "adds_to_formation_energy_eV": 0.41}, "capture_of_a_carrier": {"charge_before": 1, "captures": "electron", "zero_phonon_line_eV": 0.58, "relaxation_energy_eV": 0.5, "mean_phonon_energy_meV": 10, "huang_rhys_factor": 48.5, "classical_barrier_to_nonradiative_capture_eV": 0.0, "emission_peak_if_radiative_eV": null, "emission_width_at_300_K_eV": null}}, "structure": {"cell": {"a": 5.88, "c": 11.717}, "sites": [["Ga", "8d", 0.2749, 0.25, 0.125], ["Sb", "4a", 0, 0, 0], ["As", "4b", 0, 0, 0.5]], "relaxed_in": "r²SCAN+rVV10", "starting_structure": "a calculated one from the Alexandria database"}, "ground_state": {"method": "r²SCAN+rVV10", "program": "our DFT code", "energy_above_hull_meV_per_atom": 17, "magnetic_order": "none"}, "notes_on_the_results": {"notes": ["Aligned by the mean electrostatic potential, HSE06's valence-band top lies 0.14 eV below r²SCAN+rVV10's, and its conduction-band bottom 0.25 eV above r²SCAN+rVV10's, whose gap is 0.68 eV with the supercell's settings. These values leave out spin–orbit coupling, which narrows the ground state's gap by 0.15 eV. Unless it is said below, a deep level stays put while those edges move, so its depth changes by that edge's shift.", "The level (+1/−1) takes more than one electron at once (negative U), and there the charge 0 lies 0.22 eV higher.", "At a charge of +1, its 4 nearest Ga (at first 2.46 Å away) move by up to 0.4 Å outwards and 0.5 Å inwards. At a charge of −1, its 4 nearest Ga (at first 2.46 Å away) move about 0.35 Å inwards.", "These energies put the crystal 17 meV per atom above its competing phases of other formulas, which is within the functional's error, so it is taken as level with them, which narrows the chemical potentials' range or fixes them.", "At a charge of +1 the defect can capture an electron from the conduction-band bottom, which frees 0.58 eV. The atoms then move, by 12.8 amu^½ Å in mass-weighted distance, and give 0.50 eV to phonons, so the emission peaks at 0.09 eV. By the forces that set off that motion, the phonons' mean energy is 10 meV, and so the Huang–Rhys factor is 48. That makes the band 0.17 eV wide at half its height in the cold, and 0.38 eV at 300 K. The two states' parabolas cross 0.00 eV up, which is the classical barrier to capture without light. Any error in HSE06's gap passes into these energies. This capture is at the level (+1/0), 0.48 eV above the valence-band top and 0.58 eV below the conduction-band bottom. That isn't among the levels above, since the state at a charge of 0 misses being stable by 0.22 eV where it comes nearest. In that state, with one unpaired electron, its 4 nearest Ga (at first 2.46 Å away) move about 0.4 Å inwards. Stiff modes rule the phonons' mean energy, so the Huang–Rhys factor is a lower bound. By these energies so much of what the capture frees goes to phonons that it would hardly give light, so its peak and width are only for information. In our tests in GaN, this method's emission peaks were 0.15 to 0.9 eV too low."]}, "run_times": {"this_property": ["Our DFT code, r²SCAN single point, 2 runs (8 atoms): 12 s (200 k-points) and 13 s (75 k-points) on 4 vCPUs.", "Our DFT code, r²SCAN single point with band energies, 3 runs (8 atoms): from 8 s (5×5×5 k-mesh, bands at 4 k-points) to 15 s (147 k-points, bands at 3 k-points) on 4 vCPUs (Intel Xeon), summing to 37 s.", "Our DFT code, HSE06 single point with band energies (8 atoms, 75 k-points, bands at 2 k-points): 61 s on 16 vCPUs (AMD EPYC).", "Our DFT code, r²SCAN DFPT Γ-point phonons, permittivity and Born charges with their ground state (8 atoms, 200 k-points, further k-points of its own for the field's response): 78 s on 16 vCPUs (AMD EPYC).", "pydefect, finite-size charge corrections, 20 runs: 2 to 3 s each on 4 vCPUs (AMD EPYC), summing to 57 s.", "Its runs, timed or not, include those on the perfect crystal, and any on an element, but not those behind its hull of competing phases."]}}